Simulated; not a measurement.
{"formula": "Sr2CaWN4", "space_group": "Pmn2_1", "property": "band gap under pressure", "method": {"name": "r²SCAN, from cells of slightly less and more volume with the shape and atoms relaxed, at 0 K", "program": "dft", "known_error": "In our tests of r²SCAN on nine mostly stiff crystals without moments, the gap's dE/d ln V was on average 1.0 eV from the measured one and its dE/dP 7 meV per GPa, though a soft crystal's error per GPa can be many times that."}, "notes": ["The slopes leave out spin–orbit coupling, which can change them.", "The remaining notes are on the crystal's structure and ground state.", "The gap in r²SCAN is typically 20 to 30% too narrow, by our tests."], "caution": "Some of these results are doubtful; see the notes after them.", "structure": {"cell": {"a": 7.669, "b": 6.862, "c": 5.637}, "sites": [["Sr", "4b", 0.2443, 0.1762, 0], ["Ca", "2a", 0, 0.3563, 0.4923], ["W", "2a", 0, 0.6703, 0.9682], ["N", "2a", 0, 0.4103, 0.0739], ["N", "2a", 0, 0.6605, 0.6416], ["N", "4b", 0.2099, 0.8042, 0.044]], "relaxed_in": "r²SCAN", "starting_structure": "a calculated one from the Alexandria database"}, "values": {"gap_slope_with_pressure_meV_per_GPa": 41.1, "gap_slope_with_log_volume_eV": -3.11, "least_direct_gap_slope_with_log_volume_eV": 0.14, "hydrostatic_bulk_modulus_GPa": 75.7}, "ground_state": {"method": "r²SCAN", "program": "dft", "energy_above_hull_meV_per_atom": 55, "band_gap_eV": 2.46, "band_gap_with_spin_orbit_eV": 2.46, "magnetic_order": "none"}, "notes_on_the_results": {"notes": ["With 2% less and more volume (steps of 0.02 in ln V), and the shape and atoms relaxed, the pressure changes by +1.55 and −1.48 GPa, which is a bulk modulus of 75.7 GPa. Each 1% of volume changes a by 0.27%, b by 0.00% and c by 0.73%.", "The r²SCAN gap changes by +59 meV when squeezed and by −66 meV when stretched, so dE/d ln V is −3.11 eV and dE/dP is 41.1 meV per GPa.", "The least direct gap changes by −6 meV when squeezed and by 0 meV when stretched, so its dE/d ln V is 0.14 eV and its dE/dP is −1.9 meV per GPa. The two sides differ, so that slope is rough.", "In this method a strain lowers the structure's energy, so it is mechanically unstable, and these results are for it with its symmetry kept.", "A slope of under 1 eV in the volume is within the method's error, so even its sign is unsure."]}, "run_times": {"this_property": ["r²SCAN relaxation in a fixed cell, 8 runs (16 atoms, 144 k-points): from 10 s (3 steps) to 28 s (5 steps) on 16 vCPUs (AMD EPYC), summing to 2.9 min.", "r²SCAN single point with band energies, 3 runs (16 atoms, 36 k-points, bands at 49 k-points): 10 to 11 s each on 16 vCPUs (AMD EPYC), summing to 31 s.", "Together these used 55 vCPU-minutes."]}}